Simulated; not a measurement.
{"formula": "C9H21ClF3N3Si", "space_group": "R3c", "property": "spin–orbit splittings at the band edges", "method": {"name": "r²SCAN with spin–orbit coupling", "program": "dft", "known_error": "In our tests on 11 semiconductors with no atom heavier than tellurium, r²SCAN's split-off energies were typically 5% under the measured ones (in Carrier and Wei, arXiv:cond-mat/0403409), while its gaps are usually too narrow, and its spin splittings have had only one test against measurement (Sakano et al., arXiv:1205.3005)."}, "notes": ["The bands, and so the gap, were made self-consistent with spin–orbit coupling, with no atom moved.", "The remaining notes are on the crystal's structure and ground state.", "In a crystal of molecules, the gap in r²SCAN+rVV10 was typically 35 to 45% narrower than by G₀W₀ in our tests."], "structure": {"cell": {"a": 8.667, "c": 28.663}, "sites": [["N", "18b", 0.0736, 0.2056, 0], ["H", "18b", 0.0133, 0.3854, 0.8261], ["H", "18b", 0.0223, 0.4136, 0.3771], ["H", "18b", -0.0024, 0.3817, 0.2151], ["H", "18b", 0.044, 0.3584, 0.2979], ["H", "18b", 0.148, 0.0206, 0.0695], ["H", "18b", 0.1895, 0.3935, 0.9454], ["H", "18b", 0.1659, 0.4804, 0.9998], ["Si", "6a", 0, 0, 0.457], ["C", "18b", 0.094, 0.4203, 0.1868], ["C", "18b", 0.1031, 0.3693, 0.9753], ["C", "18b", 0.1734, 0.4418, 0.7039], ["Cl", "6a", 0, 0, 0.1519], ["F", "18b", 0.1818, 0.0573, 0.4266]], "relaxed_in": "r²SCAN+rVV10", "starting_structure": "a measured one from the Crystallography Open Database"}, "values": {"r²SCAN_gap_without_the_coupling_eV": 5.85, "r²SCAN_gap_with_the_coupling_eV": 5.82, "valence_top_at": "Γ", "conduction_bottom_at": "Γ", "valence_spin_splitting_meV": 0, "valence_spin_splitting_coefficient_α_eV_Å": "under 0.05", "conduction_spin_splitting_meV": 0, "conduction_spin_splitting_coefficient_α_eV_Å": "under 0.05"}, "ground_state": {"method": "r²SCAN+rVV10", "program": "dft", "energy_above_hull_meV_per_atom": 133, "magnetic_order": "none"}, "notes_on_the_results": {"notes": ["Without the coupling, neither edge is a threefold level that lies clear of the other bands, so no split-off energy is given.", "Spins at the valence edge: the band's two branches lie within 1 meV of each other. Near Γ they have no splitting that is linear in k, or one with a coefficient under 0.05 eV Å.", "Spins at the conduction edge: the band's two branches lie within 1 meV of each other. Near Γ they have no splitting that is linear in k, or one with a coefficient under 0.05 eV Å."]}, "run_times": {"this_property": ["r²SCAN single point (76 atoms, 16 k-points): 20 s on 4 vCPUs (Intel Xeon).", "r²SCAN single point (76 atoms, 108 k-points): 30 s on 16 vCPUs (Intel Xeon).", "r²SCAN single point with band energies, 2 runs (76 atoms, 16 k-points): 10 s (bands at 3 k-points) and 50 s (bands at 26 k-points) on 16 vCPUs (Intel Xeon).", "r²SCAN+SOC single point with band energies (76 atoms, 16 k-points, with a search for the band edges over many further k-points): 2.7 min on 16 vCPUs (Intel Xeon).", "Together these used 68 vCPU-minutes."]}}